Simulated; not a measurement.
{"formula": "AgSeF6", "space_group": "P312", "property": "Bader charges", "method": {"name": "r²SCAN, with Bader's analysis of the density", "program": "our DFT code", "known_error": "In our tests on over 100 crystals, our DFT code's and VASP's mean charges of an element differed by 0.01 e in the median, and by about 0.3 e at most, in perchlorates, where our DFT code's match a calculation with all the electrons."}, "notes": ["A Bader charge is not an oxidation state: in a salt it's usually smaller, and in an alloy it also counts how the atoms share the space.", "Our own script averages the atoms' charges, and gives any maximum of the density on a bond between two like atoms of a non-metal or metalloid to those atoms.", "Electrons between the atoms, as in an electride, count as an atom's unless the density has a maximum there."], "caution": "The crystal's structure or ground state is in some doubt; see the notes after the results.", "values": {"mean_charges_e": {"Ag": 1.04, "Se": 2.64, "F": -0.61}, "mean_basin_volumes_Å3": {"Ag": 18.0, "Se": 8.1, "F": 15.0}}, "structure": {"cell": {"a": 5.204, "c": 5.044}, "sites": [["Ag", "1a", 0, 0, 0], ["Se", "1d", "1/3", "2/3", 0.5], ["F", "6l", 0.0478, 0.3733, 0.2831]], "relaxed_in": "r²SCAN", "starting_structure": "a calculated one from the Alexandria database"}, "ground_state": {"method": "r²SCAN", "program": "our DFT code", "energy_above_hull_meV_per_atom": 86, "magnetic_order": "none"}, "notes_on_the_results": {"notes": ["The remaining notes are on the crystal's structure and ground state.", "In our runs, under 1% of the halogen-rich crystals that began from a measured structure were metals without moments. So the real crystal may distort, split its valences or take moments, and have a gap, though HSE06 seldom opened one in such a metal's own structure."]}, "run_times": {"this_property": ["Our DFT code, r²SCAN single point with Bader charges (8 atoms, 10×10×10 k-mesh): 25 s on 4 vCPUs (AMD EPYC)."]}}